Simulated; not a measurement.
{"material": "amorphous B₅₃C₂₆H₁₆Si₅ at 2.004 g/cm³", "nominal_atomic_percent": {"B": 53.0, "C": 26.0, "H": 16.0, "Si": 5.0}, "how_its_cells_were_made": "Learned potentials (NEPs) cooled 6 melts of about 114 atoms (starting temperature 3000 to 3300 K) at 6.6 to 120 K/ps, at the stated density. Of several coolings of each, the amorphous one of lowest energy was annealed by the learned potential PET-MAD. The amorphous ones were 6 from NEP89. VASP, in r²SCAN+rVV10 without spin, then relaxed each glass's atoms at 0 K. Springs hindered gas molecules from forming while it was hot. The density is an input. So fast a quench leaves far more dangling bonds than a real film has, and the composition may really crystallise or unmix.", "cell": "Number 3 of 6. One cell's values scatter about the glass's.", "atoms_in_the_cell": {"B": 60, "C": 29, "H": 18, "Si": 6}, "structure": {"method": "A learned potential's quench, last relaxed in r²SCAN+rVV10 by our DFT code.", "cubic_cell_side_angstrom": 9.935, "positions_angstrom": {"B": [[3.94, 8.59, 1.19], [5.25, 6.7, 9.22], [9.9, 8.42, 5.53], [0.3, 6.21, 0.88], [3.8, 4.51, 8.19], [8.92, 2.59, 9.84], [0.82, 8.96, 2.47], [9.16, 3.87, 5.39], [6.39, 8.05, 8.63], [3.73, 3.43, 9.68], [6.9, 7.85, 1.32], [6.82, 9.01, 0.1], [8.55, 3.38, 1.46], [6.42, 1.38, 1.66], [1.76, 1.59, 5.03], [3.92, 3.42, 6.65], [5.97, 6.51, 0.86], [0.03, 7.45, 8.09], [2.98, 7.17, 2.02], [8.1, 4.2, 9.9], [1.75, 0.44, 1.9], [4.79, 3.05, 8.17], [7.11, 6.02, 2.03], [2.65, 0.87, 7.85], [9.86, 1.22, 5.42], [0.08, 5.74, 9.04], [1.64, 8.2, 8.49], [1.15, 9.0, 0.75], [1.27, 7.45, 1.67], [1.38, 2.47, 3.54], [2.72, 9.87, 0.58], [3.99, 9.12, 5.38], [2.3, 4.24, 9.1], [6.03, 7.24, 4.54], [4.15, 1.5, 8.81], [5.35, 8.08, 0.46], [8.6, 4.42, 7.36], [1.88, 7.9, 3.34], [0.08, 8.65, 9.4], [1.98, 2.61, 9.71], [0.39, 2.94, 1.1], [2.51, 2.37, 6.45], [7.95, 2.21, 7.06], [2.67, 6.75, 9.14], [4.99, 9.01, 6.83], [3.28, 6.74, 7.19], [2.4, 4.17, 7.18], [8.52, 5.14, 1.55], [0.05, 4.51, 1.84], [2.52, 7.96, 0.45], [2.34, 9.58, 3.32], [7.79, 7.58, 9.76], [3.7, 8.42, 3.01], [8.21, 6.62, 6.24], [1.43, 6.4, 7.98], [7.96, 1.31, 9.31], [5.63, 4.88, 0.58], [2.2, 8.84, 5.87], [4.05, 1.66, 6.99], [3.66, 0.13, 2.12]], "C": [[4.66, 8.09, 4.31], [9.35, 4.24, 8.79], [6.62, 7.01, 6.08], [9.03, 5.26, 6.08], [7.01, 0.62, 0.42], [9.12, 7.82, 6.81], [2.36, 9.22, 7.48], [2.72, 1.21, 9.49], [6.34, 8.26, 6.98], [7.54, 0.92, 7.81], [0.99, 1.82, 2.14], [2.31, 0.18, 4.81], [6.9, 6.25, 3.6], [4.8, 0.5, 6.15], [4.26, 4.26, 0.92], [4.1, 6.09, 8.38], [9.25, 7.1, 9.62], [1.6, 5.59, 9.46], [6.25, 3.64, 8.34], [7.22, 3.62, 7.24], [3.49, 8.32, 6.8], [0.41, 2.99, 9.21], [4.9, 1.23, 2.31], [1.22, 7.71, 4.88], [7.42, 2.5, 2.31], [2.12, 5.66, 6.72], [6.63, 4.27, 9.53], [9.09, 9.81, 5.27], [9.31, 2.45, 6.24]], "H": [[5.67, 0.81, 5.57], [7.93, 6.51, 3.9], [9.34, 9.52, 8.95], [8.66, 9.83, 4.26], [4.48, 5.11, 3.43], [6.72, 3.79, 6.27], [6.85, 3.19, 2.96], [4.5, 2.23, 2.03], [7.98, 1.88, 3.04], [5.05, 1.38, 3.4], [4.17, 7.13, 4.64], [4.49, 3.92, 5.72], [6.01, 6.14, 6.39], [6.82, 5.25, 4.08], [7.16, 8.33, 2.37], [9.65, 9.18, 2.85], [9.03, 3.74, 4.21], [0.0, 1.41, 2.46]], "Si": [[7.94, 9.3, 6.78], [1.39, 4.5, 3.38], [5.94, 0.53, 8.79], [0.99, 5.88, 5.31], [3.45, 5.17, 2.35], [0.85, 2.52, 7.42]]}}, "density": {"method": "It's an input.", "g_per_cm3": 2.0}, "pressure": {"method": "The static pressure at that density, in r²SCAN+rVV10 by our DFT code.", "known_error": "It was within 1.5 GPa of VASP's in 19 films. It depends on the quench, and isn't a prediction of a deposited film's stress.", "gpa": -6.4}, "thermal_conductivity": {"method": "Calculated by the harmonic theory of Allen and Feldman, in r²SCAN+rVV10 without spin, by our plane-wave PAW DFT code. That relaxed the cell's atoms again at its volume, to 0.003 eV/Å, and found its force constants by perturbation theory, at 500 eV and the k-point (¼, ¼, ¼). They were interpolated to 4×4×4 wavevectors. The long-ranged forces of the Born charges are left out in this cell, where the filled and empty levels at that k-point, which may be a defect's, lie within 0.5 eV, and the levels there are smeared by 0.05 eV. A mode's diffusivity sums its couplings to the others by the heat flux, and we gave that sum's delta function a Gaussian's standard deviation of 2 meV, which is four spacings of the lower half of the modes. The modes have Bose–Einstein statistics, and the structure is frozen at every temperature. Anharmonicity, the long free paths of sound waves, any electrons' heat and a film's interfaces are left out.", "known_error": "It failed its check, and can read far too low. For 17 films of silicon nitride, silicon and carbon at room temperature, it gave a median 0.7 of the measured value, and 0.4 to 1.0 for eight in ten. It told them apart no better than one constant does. Hydrogenated silicon came out at a third of the measured value, and a bulk diamond-like carbon at under a tenth. Three carbon films read 0.8 to 1.5 at room temperature, and 0.4 to 0.9 at 100 K.", "cautions": ["Some of these results are doubtful; see the notes after them."], "at_300_k_w_per_m_k": 1.15, "along_x_y_and_z_at_300_k_w_per_m_k": [1.21, 1.3, 0.941], "by_temperature_w_per_m_k": {"100 K": 0.384, "150 K": 0.639, "200 K": 0.855, "250 K": 1.02, "300 K": 1.15, "400 K": 1.33, "500 K": 1.43, "600 K": 1.49}, "notes_on_the_results": {"cautions": ["In this cell, halving or doubling the Gaussian changes the value at 100 K by 18%."]}}, "run_times": ["r²SCAN+rVV10 relaxation, perturbation theory and Allen–Feldman sums in our DFT code (113 atoms): 367 s on 16 vCPUs (AMD EPYC)."]}